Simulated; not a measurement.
{"formula": "Sr2CaWN4", "space_group": "Pmn2_1", "property": "lattice thermal conductivity", "of": {"temperature_K": 300}, "method": {"name": "harmonic phonons by finite displacements in r²SCAN", "program": "Our DFT code for the forces and phonopy 4.13 for the interpolation, with our own scripts for the force constants and sums", "known_error": "In our tests of r²SCAN, 11 of 136 crystals with a measured structure had an imaginary mode, and in 7 crystals whose lowest mode was at 20i to 73i cm⁻¹, VASP's lay within 9 cm⁻¹ of it."}, "notes": ["Wavevectors q are in the reciprocal axes of the conventional cell.", "The values leave out spin–orbit coupling.", "The remaining notes are on the crystal's structure and ground state.", "The gap in r²SCAN is typically 20 to 30% too narrow, by our tests."], "values": {"conductivity_W_per_m_K": null}, "structure": {"cell": {"a": 7.669, "b": 6.862, "c": 5.637}, "sites": [["Sr", "4b", 0.2443, 0.1762, 0], ["Ca", "2a", 0, 0.3563, 0.4923], ["W", "2a", 0, 0.6703, 0.9682], ["N", "2a", 0, 0.4103, 0.0739], ["N", "2a", 0, 0.6605, 0.6416], ["N", "4b", 0.2099, 0.8042, 0.044]], "relaxed_in": "r²SCAN", "starting_structure": "a calculated one from the Alexandria database"}, "ground_state": {"method": "r²SCAN", "program": "our DFT code", "energy_above_hull_meV_per_atom": 55, "magnetic_order": "none"}, "notes_on_the_results": {"notes": ["No conductivity was calculated, since the Boltzmann equation needs every phonon to be real.", "There are imaginary modes at 1 of the 8 wavevectors that were calculated. The lowest calculated mode is 10i cm⁻¹ at q = (0, 1/2, 0). It has 41% of its kinetic energy on W, 37% on Sr and 13% on N, and moves the atoms mostly along a. So the crystal would probably distort at 0 K, unless zero-point motion prevents it. Heat can make such a structure stable, which harmonic phonons can't show."]}, "run_times": {"this_property": ["Our DFT code, r²SCAN single point, 29 runs (16 atoms, 64 k-points): 22 to 28 s each on 4 vCPUs (AMD EPYC), summing to 12 min.", "Our DFT code, r²SCAN single point, 90 runs (32 atoms, 32 k-points): 12 to 28 s each on 16 vCPUs (AMD EPYC), summing to 30 min.", "Our DFT code, r²SCAN DFPT permittivity and Born charges with their ground state (16 atoms, 48 k-points, further k-points of its own for the field's response): 22 s on 16 vCPUs (AMD EPYC).", "phonopy, phonon spectrum and thermal properties from given force constants (16 atoms): 3 s on 4 vCPUs (AMD EPYC).", "phonopy, phonon density of states from given force constants (16 atoms): 2 s on 4 vCPUs (AMD EPYC).", "Together these used 8.9 vCPU-hours."]}}